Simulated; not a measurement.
{"material": "amorphous SiO₂/largely crystalline HfO₂ with an oxide layer of 75% Mg and 25% Ba", "family": "dipole layers between amorphous silica and largely crystalline hafnia", "design": {"dopant": "Mg", "codopant": "Ba", "share": 25}, "added_cations_1e14_per_cm2": {"Ba": 1.81, "Mg": 5.44}, "method": "Learned potentials made this structure. NEP89 quenched the two films, and PET-MAD relaxed them, and then, with every mass set to 25 u, melted the middle of the stack at 5000 K, held it at 3200 K for 4.5 ps, cooled it to 1400 K in 9 ps and then to 100 K, and relaxed it. r²SCAN at 500 eV (PAW, Γ point, dipole correction) then relaxed it for up to 12 steps, towards 0.12 eV/Å. Atoms tagged 0 stayed where the potentials put them, and those tagged 2 moved as one body. The undoped stacks' and crystalline oxides' values were calculated beforehand in the DFT code, with the same PAW files. A threshold shift is the vacuum step of a blank, which is the same stack with a layer of HfO₂, less this stack's.", "check_against_measurements": "This method missed its check: for six elements, differences between mean shifts were 0.32 V off, where 0.25 was allowed and predicting no change gives 0.44. That supports a large change's direction, and not its size. The other quantities are unchecked. No measured shift was compared for Ba.", "limits": "There is no silicon channel, gate metal or fixed charge, and the layer was put at the interface by hand. The potentials have no explicit long-range electrostatics. PET-MAD's energies favour large dipoles more than r²SCAN's do, so it probably exaggerates differences between layers. The slab's free faces can set its gap. The melt's height is fixed by an assumed volume for each oxide, which the added thickness mostly repeats.", "note": "This is one small glass. Its step scatters from glass to glass by 0.6 to 1.2 V, depending on the layer, so only the mean of many is a prediction. A state's shares are as the DFT code divides it among the atoms, and another division would give other shares.", "zero_of_the_shifts": "The blank only adds HfO₂ to HfO₂, which should shift nothing, yet its vacuum step lies 0.26 ± 0.05 V from that of the stack with no layer, for an unknown cause. So the zero of these shifts is unsure by about that much, and those from the blank were mostly more negative than the measured ones.", "threshold_shift_of_all_cells_V": {"mean": -0.705, "standard_error": 0.079, "cells": 128, "mean_from_the_stack_with_no_layer": -0.441}, "r2SCAN": {"vacuum_step_hafnia_less_silica_eV": -1.101, "slab_gap_eV": 4.548, "highest_filled_state_shares": {"O": 0.95, "Si": 0.01, "Hf": 0.03, "Mg": 0.01, "Ba": 0.0}, "lowest_empty_state_shares": {"O": 0.39, "Si": 0.0, "Hf": 0.61, "Mg": 0.0, "Ba": 0.0}, "threshold_shift_V": 0.217, "largest_force_left_eV_per_angstrom": 0.904, "dopants": {"Ba": {"effective_coordination_number": 4.58, "oxygen_bond_angstrom": 2.644, "share_of_its_oxygens_on_Si": 0.91, "share_of_its_oxygens_on_Hf": 0.27}, "Mg": {"effective_coordination_number": 4.56, "oxygen_bond_angstrom": 2.047, "share_of_its_oxygens_on_Si": 0.4, "share_of_its_oxygens_on_Hf": 0.68}}, "Si_O_Si_bridges": 41, "oxygens_on_one_Si": 14, "O_O_bonds": 0}, "structure_from_the_learned_potentials": {"cell_angstrom": [10.5, 10.5, 28.0], "elements": "O Si O O O O Si O O O Si O O Si O O Si Si Si O O Si O O O Si Si O Si O O O Si O O Si Si O O Si O Si O Si O O O O Si Si O O Si O O Si O O Si O O O O O O O Si O O O Si O O O Hf O O O O O Hf O O Hf O O Hf O O O Hf O O O Hf O O O Hf O Hf O O O O O O O O O O O Hf O O Hf Hf Hf O O Hf O O Hf Hf Hf Hf Hf Hf Hf O O O Hf Hf Hf O O O O O O Hf O Mg O Mg O O Ba O Mg Mg O Ba O Mg O O Mg", "tags": "0100100010110011011101001011001101001001100010000001001000010111011011111122122211121122122121122121112221121222221121222221212221111111211112121111111111111111", "positions_angstrom": [[7.891, 5.193, 6.218], [8.177, 2.008, 15.74], [6.822, 0.282, 7.947], [1.609, 0.13, 7.898], [1.833, 2.066, 10.075], [0.536, 1.276, 5.776], [8.693, 3.921, 6.882], [8.406, 7.182, 7.919], [8.14, 8.219, 12.306], [0.491, 7.145, 7.811], [8.52, 3.73, 9.945], [8.042, 2.156, 9.64], [2.058, 3.404, 5.268], [9.74, 7.282, 8.857], [9.892, 6.45, 10.179], [7.032, 8.868, 9.816], [4.563, 2.6, 8.156], [2.314, 8.206, 10.953], [2.712, 3.432, 10.319], [7.244, 4.568, 10.509], [5.439, 8.671, 7.651], [10.492, 9.914, 10.109], [3.94, 5.146, 5.129], [1.858, 6.798, 5.538], [2.342, 4.824, 9.418], [4.308, 0.776, 5.827], [5.954, 5.387, 10.984], [1.531, 9.372, 10.144], [6.03, 9.64, 8.801], [7.02, 7.79, 5.745], [10.113, 10.041, 11.665], [5.927, 9.51, 12.084], [7.302, 1.797, 8.213], [9.652, 8.876, 9.241], [4.41, 7.724, 5.383], [0.564, 7.515, 6.215], [6.138, 5.456, 13.937], [9.622, 7.086, 5.587], [4.414, 2.258, 5.079], [4.555, 10.136, 11.432], [6.805, 1.224, 15.444], [1.221, 1.483, 8.7], [6.127, 2.892, 8.254], [3.434, 6.524, 5.865], [5.628, 4.714, 12.517], [3.928, 3.719, 7.202], [5.436, 10.142, 5.47], [4.317, 1.161, 7.419], [8.194, 6.815, 6.338], [3.628, 3.622, 5.613], [8.135, 2.38, 6.929], [2.234, 3.907, 11.767], [0.884, 2.815, 6.197], [3.536, 6.479, 7.475], [10.352, 0.897, 9.39], [1.424, 10.497, 6.276], [8.848, 4.271, 8.442], [2.868, 0.084, 5.54], [5.616, 8.594, 6.034], [9.784, 3.806, 10.939], [0.703, 9.109, 5.957], [6.152, 6.936, 11.307], [4.17, 1.012, 12.115], [4.86, 10.226, 9.793], [10.112, 3.799, 6.108], [4.083, 2.838, 9.679], [3.482, 5.995, 9.045], [1.507, 2.741, 7.713], [4.828, 5.388, 9.784], [8.127, 3.367, 16.724], [6.87, 8.391, 11.371], [3.446, 8.987, 11.792], [8.327, 5.869, 17.307], [9.894, 0.777, 19.291], [10.079, 0.623, 21.392], [8.331, 10.006, 21.105], [1.294, 0.533, 17.401], [6.579, 9.684, 22.917], [8.33, 7.283, 20.913], [8.327, 2.033, 20.906], [0.868, 7.024, 15.472], [10.023, 7.793, 14.269], [7.722, 5.833, 13.937], [4.828, 8.537, 22.494], [9.945, 3.285, 18.854], [6.032, 4.45, 15.249], [1.328, 8.539, 22.498], [1.328, 4.76, 21.107], [4.789, 0.925, 17.096], [4.828, 10.007, 21.102], [8.328, 3.284, 22.491], [9.017, 2.525, 14.485], [8.329, 4.758, 21.105], [4.969, 6.288, 17.135], [10.066, 9.998, 17.731], [3.08, 1.992, 22.861], [3.083, 7.243, 22.87], [6.705, 3.442, 18.887], [6.578, 5.872, 21.396], [10.104, 8.615, 19.22], [10.275, 4.753, 17.587], [0.621, 8.466, 16.871], [4.826, 4.759, 21.106], [6.575, 7.244, 22.865], [6.578, 1.992, 22.859], [3.195, 1.14, 19.179], [2.872, 6.442, 15.616], [4.825, 7.284, 20.91], [2.858, 8.727, 18.781], [4.826, 2.033, 20.905], [10.075, 1.99, 22.864], [1.328, 10.008, 21.105], [3.078, 0.623, 21.39], [1.325, 7.286, 20.915], [1.209, 6.184, 17.425], [8.339, 2.171, 18.808], [8.33, 8.536, 22.496], [8.384, 7.282, 18.803], [3.077, 9.685, 22.918], [1.325, 2.035, 20.908], [4.827, 3.284, 22.491], [10.08, 9.683, 22.921], [10.076, 7.241, 22.874], [1.287, 7.558, 18.882], [10.078, 5.874, 21.399], [3.072, 5.178, 17.358], [1.327, 3.286, 22.493], [6.58, 0.621, 21.39], [3.077, 5.874, 21.398], [6.559, 10.099, 16.88], [10.042, 6.051, 19.248], [6.533, 8.781, 15.391], [8.101, 8.985, 17.704], [6.468, 4.855, 17.414], [4.641, 7.779, 15.704], [4.966, 2.098, 18.755], [6.578, 4.432, 22.919], [8.735, 0.96, 16.94], [5.283, 6.796, 14.116], [6.634, 0.825, 19.05], [3.063, 6.08, 19.175], [10.078, 4.431, 22.921], [3.151, 10.189, 17.456], [3.076, 4.432, 22.921], [1.259, 2.102, 18.813], [10.403, 5.22, 15.548], [4.715, 7.437, 18.933], [1.344, 7.262, 11.853], [1.663, 3.73, 17.6], [4.764, 2.234, 14.019], [4.541, 3.761, 17.651], [7.95, 7.809, 14.199], [8.785, 4.498, 14.797], [3.061, 7.305, 9.84], [0.226, 1.943, 12.323], [3.326, 9.276, 15.678], [10.076, 8.127, 12.286], [5.135, 8.888, 17.603], [6.594, 6.312, 19.179], [0.777, 5.359, 10.952]]}, "structure_after_r2SCAN": {"cell_angstrom": [10.5, 10.5, 28.0], "elements": "O Si O O O O Si O O O Si O O Si O O Si Si Si O O Si O O O Si Si O Si O O O Si O O Si Si O O Si O Si O Si O O O O Si Si O O Si O O Si O O Si O O O O O O O Si O O O Si O O O Hf O O O O O Hf O O Hf O O Hf O O O Hf O O O Hf O O O Hf O Hf O O O O O O O O O O O Hf O O Hf Hf Hf O O Hf O O Hf Hf Hf Hf Hf Hf Hf O O O Hf Hf Hf O O O O O O Hf O Mg O Mg O O Ba O Mg Mg O Ba O Mg O O Mg", "tags": "0100100010110011011101001011001101001001100010000001001000010111011011111122122211121122122121122121112221121222221121222221212221111111211112121111111111111111", "positions_angstrom": [[7.891, 5.193, 6.218], [8.156, 2.119, 14.98], [6.822, 0.282, 7.947], [1.609, 0.13, 7.898], [1.838, 2.041, 10.07], [0.536, 1.276, 5.776], [8.693, 3.921, 6.882], [8.406, 7.182, 7.919], [7.97, 8.042, 12.096], [0.491, 7.145, 7.811], [8.491, 3.743, 9.949], [8.035, 2.177, 9.654], [2.058, 3.404, 5.268], [9.74, 7.282, 8.857], [10.016, 6.546, 10.239], [7.073, 8.931, 9.768], [4.563, 2.6, 8.156], [2.23, 8.121, 11.056], [2.727, 3.39, 10.296], [7.259, 4.704, 10.356], [5.439, 8.671, 7.651], [10.439, 9.9, 10.055], [3.94, 5.146, 5.129], [1.858, 6.798, 5.538], [2.276, 4.711, 9.338], [4.308, 0.776, 5.827], [5.867, 5.434, 10.699], [1.453, 9.267, 10.205], [6.03, 9.64, 8.801], [7.02, 7.79, 5.745], [9.975, 9.989, 11.578], [5.844, 9.561, 11.977], [7.302, 1.797, 8.213], [9.632, 8.882, 9.15], [4.41, 7.724, 5.383], [0.564, 7.515, 6.215], [6.202, 5.311, 13.433], [9.622, 7.086, 5.587], [4.414, 2.258, 5.079], [4.438, 10.116, 11.353], [6.716, 1.442, 14.749], [1.221, 1.483, 8.7], [6.127, 2.892, 8.254], [3.434, 6.524, 5.865], [5.412, 4.678, 12.11], [3.928, 3.719, 7.202], [5.436, 10.142, 5.47], [4.317, 1.161, 7.419], [8.194, 6.815, 6.338], [3.628, 3.622, 5.613], [8.135, 2.38, 6.929], [2.251, 3.922, 11.725], [0.884, 2.815, 6.197], [3.536, 6.479, 7.475], [10.352, 0.9, 9.381], [1.424, 10.497, 6.276], [8.848, 4.271, 8.442], [2.868, 0.084, 5.54], [5.616, 8.594, 6.034], [9.693, 3.853, 11.077], [0.703, 9.109, 5.957], [5.868, 7.014, 10.971], [3.867, 0.961, 11.96], [4.785, 10.18, 9.726], [10.112, 3.799, 6.108], [4.1, 2.799, 9.69], [3.378, 5.928, 8.981], [1.507, 2.741, 7.713], [4.784, 5.312, 9.498], [8.231, 3.416, 16.025], [6.708, 8.384, 11.252], [3.449, 8.867, 11.763], [8.226, 6.009, 16.354], [9.849, 0.796, 18.399], [10.006, 0.651, 20.507], [8.259, 10.035, 20.22], [1.205, 0.659, 16.474], [6.507, 9.713, 22.032], [8.257, 7.312, 20.028], [8.254, 2.062, 20.021], [0.944, 7.052, 14.523], [9.79, 7.911, 13.971], [7.78, 5.486, 13.214], [4.756, 8.566, 21.61], [9.929, 3.361, 17.976], [5.934, 4.392, 14.732], [1.255, 8.567, 21.613], [1.255, 4.789, 20.223], [4.626, 0.96, 16.234], [4.755, 10.036, 20.218], [8.255, 3.313, 21.607], [9.071, 2.499, 13.732], [8.256, 4.787, 20.221], [4.896, 6.353, 16.452], [10.026, 9.997, 16.848], [3.007, 2.02, 21.977], [3.01, 7.272, 21.985], [6.618, 3.422, 18.046], [6.506, 5.9, 20.512], [10.058, 8.626, 18.331], [10.14, 4.732, 16.534], [0.847, 8.579, 16.097], [4.753, 4.788, 20.222], [6.502, 7.272, 21.98], [6.505, 2.021, 21.975], [3.095, 1.148, 18.329], [2.971, 6.419, 14.779], [4.752, 7.313, 20.025], [2.806, 8.731, 18.014], [4.753, 2.062, 20.021], [10.002, 2.019, 21.98], [1.255, 10.037, 20.22], [3.005, 0.651, 20.506], [1.252, 7.315, 20.031], [1.071, 6.2, 16.428], [8.335, 2.225, 17.93], [8.257, 8.565, 21.611], [8.355, 7.322, 17.93], [3.004, 9.713, 22.033], [1.252, 2.064, 20.023], [4.754, 3.313, 21.607], [10.007, 9.712, 22.036], [10.003, 7.27, 21.989], [1.212, 7.538, 17.956], [10.005, 5.903, 20.515], [2.99, 5.203, 16.488], [1.254, 3.315, 21.609], [6.507, 0.65, 20.505], [3.004, 5.903, 20.514], [6.496, 10.243, 16.137], [9.977, 6.056, 18.312], [6.474, 8.923, 14.713], [8.046, 9.037, 16.886], [6.413, 4.924, 16.707], [4.65, 7.868, 15.015], [4.871, 2.113, 17.901], [6.505, 4.461, 22.035], [8.686, 0.957, 16.075], [5.68, 6.808, 13.666], [6.561, 0.841, 18.16], [2.898, 6.078, 18.302], [10.005, 4.46, 22.037], [2.979, 10.176, 16.638], [3.004, 4.461, 22.037], [1.172, 2.16, 17.902], [10.486, 5.206, 14.415], [4.542, 7.544, 18.1], [1.303, 7.293, 12.144], [1.558, 3.743, 16.568], [4.477, 2.354, 13.854], [4.391, 3.774, 16.862], [7.803, 7.54, 13.949], [9.213, 4.366, 13.141], [2.801, 7.061, 9.967], [0.584, 1.603, 12.37], [3.261, 9.284, 14.868], [9.851, 8.051, 12.001], [5.046, 8.98, 16.829], [6.602, 6.3, 18.367], [0.883, 5.322, 10.913]]}, "run_times": ["melt and quench of 2 cells with the learned potential PET-MAD, 64 runs (160 atoms): 1,922 to 4,741 s each on 4 vCPUs (AMD EPYC, Intel Xeon).", "r²SCAN relaxation, 128 runs (160 atoms): 96 to 1,049 s each on 16 vCPUs (AMD EPYC, Intel Xeon).", "HSE06 single point, 4 runs (160 atoms): 416 to 700 s each on 16 vCPUs (AMD EPYC, Intel Xeon)."]}